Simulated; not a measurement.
{"formula": "Si3N4", "space_group": "Fd-3m", "property": "the gap and the moments in a hybrid functional", "method": {"name": "a hybrid functional, starting from the crystal as relaxed in r²SCAN", "program": "dft", "settings": {"hybrid": "r2SCANh"}, "run_in": "r²SCANh", "as_run": ["The DFT code calculated the crystal as relaxed in r²SCAN, with no atom moved, in r²SCANh, which has 10% exact exchange at every range, with the rest of exchange and correlation from r²SCAN."], "in_general": "Bands and any moments are made self-consistent in the hybrid from the ground state's magnetic order, with atoms held and without spin–orbit coupling. The less a crystal screens, the more exact exchange it needs. In our tests against 125 nonmagnetic solids' measured gaps, HSE06 was mostly nearer where PBE0 gave under 5 eV, which averaged 0.5 too wide. PBE0 was nearer above. Beyond 6.5 eV both fell short. The DFT code gives the levels and the moments, and our own scripts find the band edges among them."}, "notes": ["The DFT code calculated the crystal as relaxed in r²SCAN, with no atom moved, in r²SCANh, which has 10% exact exchange at every range, with the rest of exchange and correlation from r²SCAN."], "structure": {"origin_choice": 2, "cell": {"a": 7.73}, "sites": [["Si", "8a", 0.125, 0.125, 0.125], ["Si", "16d", 0.5, 0.5, 0.5], ["N", "32e", 0.2574, 0.2574, 0.2574]], "relaxed_in": "r²SCAN", "starting_structure": "a calculated one from the Open Quantum Materials Database"}, "values": {"band_gap_by_r²SCANh_in_eV": 4.77}, "notes_on_the_results": {"notes": ["Band gap (r²SCANh): 4.77 eV, indirect, from a point near k = (0.29, 0.29, 0) to Γ. The least direct gap is 4.80 eV, at Γ. r²SCAN's own gap is 4.03 eV, and its least direct gap is 4.05 eV. Here k is in the reciprocal axes of the conventional cell."]}, "run_times": {"this_calculation": ["r²SCANh single point with band energies (14 atoms, 4×4×4 k-mesh, bands at 1 k-point): 16 s on 16 vCPUs (Intel Xeon)."]}}